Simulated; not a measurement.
{"formula": "FeTe2", "space_group": "Pnnm", "property": "effective masses", "method": {"name": "r²SCAN without spin–orbit coupling or phonons, as the bare bands' conductivity masses, averaged over each edge's carriers at 300 K", "program": "The DFT code and BoltzTraP2 26.3.1", "known_error": "We have no test on the edges of a gap that may lie between d levels, whose masses depend strongly on the functional."}, "notes": ["A carrier's mass is the harmonic mean over directions.", "The distance to the next band is the least at one k-point, among the states within 0.1 eV of the edge.", "Coordinates of k are in the reciprocal axes of the conventional cell."], "caution": "Some of these results are doubtful; see the notes after them.", "structure": {"cell": {"a": 5.246, "b": 6.246, "c": 3.88}, "sites": [["Fe", "2a", 0, 0, 0], ["Te", "4g", 0.2242, 0.363, 0]], "relaxed_in": "r²SCAN", "starting_structure": "a calculated one from the Materials Project"}, "values": {"electron_mass_mₑ": 1.4, "electron_masses_by_direction_mₑ": {"along b": 1.2, "along a": 1.4, "along c": 1.8}, "electron_density_of_states_mass_mₑ": 2.6, "effective_density_of_conduction_states_at_300_K_per_cm3": 1e+20, "conduction_bottom_at": "zone-boundary point k = (0, 0.5, 0.5)", "distance_to_the_next_conduction_band_eV": 0.0, "hole_mass_mₑ": 0.48, "hole_masses_by_direction_mₑ": {"along c": 0.31, "along a": 0.57, "along b": 0.81}, "hole_density_of_states_mass_mₑ": 0.76, "effective_density_of_valence_states_at_300_K_per_cm3": 1.7e+19, "valence_top_at": "near k = (0.29, 0, 0)", "distance_to_the_next_valence_band_eV": 0.61}, "ground_state": {"method": "r²SCAN", "program": "dft", "energy_above_hull_meV_per_atom": 25, "magnetic_order": "none"}, "notes_on_the_results": {"notes": ["Two bands meet at the conduction bottom.", "HSE06 puts the conduction bottom near k = (0, 0.4, 0), so the electrons' masses may differ from these.", "The gap of these bands, 0.43 eV, is well under HSE06's with spin–orbit coupling, 1.09, but HSE06 can overstate the gaps of such compounds, so either may be the nearer.", "The remaining notes are on the crystal's structure and ground state.", "In r²SCAN, a gap as narrow as this crystal's is often half the real one, or less."]}, "run_times": {"this_property": ["r²SCAN single point with band energies, 4 runs (6 atoms, 200 k-points): from 5 s (bands at 2 k-points) to 15 s (bands at 259 k-points) on 4 vCPUs (AMD EPYC), summing to 41 s.", "r²SCAN single point with band energies, 3 runs (6 atoms, 200 k-points): from 5 s to 15 s (both of those: bands at 320 k-points) on 16 vCPUs, summing to 30 s.", "BoltzTraP2, band interpolation and Boltzmann transport (6 atoms, 4 bands, 752 irreducible k-points): 40 s on 4 vCPUs (AMD EPYC).", "Together these used 13 vCPU-minutes."]}}